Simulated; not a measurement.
{"series": "The ions of Hf(vinyl)₄₋ₙ(OMe)ₙ, in the gas", "what_changes": "the number of vinyl ligands that OMe replaces, n", "about": "These values are gathered from the members' own records, and the series may have further members that aren't given here. A pair of members is compared in the methods that have both. The methods disagree on it if two put it in opposite orders, each by more than any stated margin, and it's otherwise too close to tell if one is within that margin. Signs are counted likewise. A percentage is null where the mean size is within the margin. Agreement between methods doesn't show that they're right.", "quantities": [{"quantity": "the vertical ionisation energy, in eV", "methods_and_checks": ["Single points in PySCF, in a triple-zeta basis with diffuse functions (quadruple zeta for CCSD(T)), on ωB97X-D3(BJ) structures, with a shared spin–orbit shift and, unless the value is vertical, zero-point energy. A member may never have been made. The check that follows covers only the members that are marked as within it. On 24 measured vertical ionisation energies of transition metals' compounds (d⁰ and d¹⁰ halides and oxides, metallocenes and two carbonyls), ωB97M-V is off by a mean of 0.22 eV (2.3%), which passes the limit of 5% that was set beforehand, as do its trends."], "members": [{"member": "Hf(vinyl)4", "ωB97M-V": 9.41, "PBE0-D3(BJ)": 8.93, "r²SCAN-D4": 8.65, "B2GP-PLYP-D3(BJ)": 9.26, "CCSD(T)": 9.32}, {"member": "Hf(vinyl)(OMe)3", "ωB97M-V": 9.31, "PBE0-D3(BJ)": 8.98, "r²SCAN-D4": 8.6, "B2GP-PLYP-D3(BJ)": 9.2}, {"member": "Hf(OMe)4", "ωB97M-V": 9.69, "PBE0-D3(BJ)": 9.04, "r²SCAN-D4": 8.54, "B2GP-PLYP-D3(BJ)": 9.45}], "agreement": {"margin": 0.05, "all methods": {"on_each_member's_sign": {"agree": 3, "disagree": 0}, "on_each_pair's_order": {"agree": 0, "disagree": 2, "too_close_to_tell": 1}}, "PBE0-D3(BJ) against ωB97M-V": {"on_each_member's_sign": {"agree": 3, "disagree": 0}, "on_each_pair's_order": {"agree": 2, "disagree": 0, "too_close_to_tell": 1}, "mean_difference": -0.487, "mean_absolute_difference_as_percent_of_the_mean_size": 5.1, "mean_absolute_difference_in_changes_between_members_as_percent_of_their_mean_size": 84.2}, "r²SCAN-D4 against ωB97M-V": {"on_each_member's_sign": {"agree": 3, "disagree": 0}, "on_each_pair's_order": {"agree": 0, "disagree": 2, "too_close_to_tell": 1}, "mean_difference": -0.873, "mean_absolute_difference_as_percent_of_the_mean_size": 9.2, "mean_absolute_difference_in_changes_between_members_as_percent_of_their_mean_size": 115.8}, "B2GP-PLYP-D3(BJ) against ωB97M-V": {"on_each_member's_sign": {"agree": 3, "disagree": 0}, "on_each_pair's_order": {"agree": 3, "disagree": 0}, "mean_difference": -0.167, "mean_absolute_difference_as_percent_of_the_mean_size": 1.8, "mean_absolute_difference_in_changes_between_members_as_percent_of_their_mean_size": 34.2}}}, {"quantity": "the adiabatic ionisation energy, in eV", "methods_and_checks": ["Single points in PySCF, in a triple-zeta basis with diffuse functions (quadruple zeta for CCSD(T)), on ωB97X-D3(BJ) structures, with a shared spin–orbit shift and, unless the value is vertical, zero-point energy. A member may never have been made. Each ion has the lowest form that any start reached. Other isomers weren't searched for, and may lie lower. The check that follows covers only the members that are marked as within it. On 23 measured adiabatic ionisation energies of transition metals' compounds (small oxides, carbonyls, Cp compounds and three monofluorides), ωB97M-V is off by a mean of 0.22 eV (2.9%), which passes the limit of 5% that was set beforehand, as do its trends."], "members": [{"member": "Hf(vinyl)4", "note": "Hf(vinyl)4⁺ has 1 new Hf–C contact at a bonding distance (2.36 Å), 2 new Hf–H contacts at a bonding distance (2.18, 2.19 Å) and 1 new C–C contact at a bonding distance (1.43 Å). So this value isn't comparable with an intact ion's.", "ωB97M-V": 5.6, "PBE0-D3(BJ)": 5.32, "r²SCAN-D4": 5.37, "B2GP-PLYP-D3(BJ)": 5.62, "CCSD(T)": 5.73}, {"member": "Hf(vinyl)(OMe)3", "ωB97M-V": 8.21, "PBE0-D3(BJ)": 8.08, "r²SCAN-D4": 7.94, "B2GP-PLYP-D3(BJ)": 8.13}, {"member": "Hf(OMe)4", "note": "In r²SCAN-D4 the adiabatic ionisation energy is above the vertical one, by up to 0.23 eV in electronic energy, which a method's own lowest structures and states couldn't give. These are single points on ωB97X-D3(BJ)'s, so at least one of the two values is poor there.", "ωB97M-V": 9.12, "PBE0-D3(BJ)": 8.94, "r²SCAN-D4": 8.75, "B2GP-PLYP-D3(BJ)": 9.17}], "agreement": {"margin": 0.05, "all methods": {"on_each_member's_sign": {"agree": 3, "disagree": 0}, "on_each_pair's_order": {"agree": 3, "disagree": 0}}, "PBE0-D3(BJ) against ωB97M-V": {"on_each_member's_sign": {"agree": 3, "disagree": 0}, "on_each_pair's_order": {"agree": 3, "disagree": 0}, "mean_difference": -0.197, "mean_absolute_difference_as_percent_of_the_mean_size": 2.6, "mean_absolute_difference_in_changes_between_members_as_percent_of_their_mean_size": 4.3}, "r²SCAN-D4 against ωB97M-V": {"on_each_member's_sign": {"agree": 3, "disagree": 0}, "on_each_pair's_order": {"agree": 3, "disagree": 0}, "mean_difference": -0.29, "mean_absolute_difference_as_percent_of_the_mean_size": 3.8, "mean_absolute_difference_in_changes_between_members_as_percent_of_their_mean_size": 4.0}, "B2GP-PLYP-D3(BJ) against ωB97M-V": {"on_each_member's_sign": {"agree": 3, "disagree": 0}, "on_each_pair's_order": {"agree": 3, "disagree": 0}, "mean_difference": -0.00333, "mean_absolute_difference_as_percent_of_the_mean_size": 0.7, "mean_absolute_difference_in_changes_between_members_as_percent_of_their_mean_size": 3.7}}}, {"quantity": "the adiabatic electron affinity, in eV", "methods_and_checks": ["Single points in PySCF, in a triple-zeta basis with diffuse functions (quadruple zeta for CCSD(T)), on ωB97X-D3(BJ) structures, with a shared spin–orbit shift and, unless the value is vertical, zero-point energy. A member may never have been made. Each ion has the lowest form that any start reached. Other isomers weren't searched for, and may lie lower. The check that follows covers only the members that are marked as within it. On 36 measured adiabatic electron affinities of transition metals' compounds (mostly oxides and carbonyls, with only two halides), ωB97M-V is off by a mean of 0.20 eV (9.8%), which passes the limit of 12% that was set beforehand, as do its trends."], "members": [{"member": "Hf(vinyl)4", "ωB97M-V": 0.27, "PBE0-D3(BJ)": 0.55, "r²SCAN-D4": 0.59, "B2GP-PLYP-D3(BJ)": 0.32, "CCSD(T)": 0.36}, {"member": "Hf(vinyl)(OMe)3", "note": "In ωB97M-V the anion lies above the neutral and a free electron, so it's at best metastable.", "ωB97M-V": -0.62, "PBE0-D3(BJ)": -0.48, "r²SCAN-D4": -0.4, "B2GP-PLYP-D3(BJ)": -0.6}, {"member": "Hf(OMe)4", "note": "In ωB97M-V the anion lies above the neutral and a free electron, so it's at best metastable.", "ωB97M-V": -0.78, "PBE0-D3(BJ)": -0.71, "r²SCAN-D4": -0.61, "B2GP-PLYP-D3(BJ)": -0.82, "CCSD(T)": -0.72}], "agreement": {"margin": 0.05, "all methods": {"on_each_member's_sign": {"agree": 3, "disagree": 0}, "on_each_pair's_order": {"agree": 3, "disagree": 0}}, "PBE0-D3(BJ) against ωB97M-V": {"on_each_member's_sign": {"agree": 3, "disagree": 0}, "on_each_pair's_order": {"agree": 3, "disagree": 0}, "mean_difference": 0.163, "mean_absolute_difference_as_percent_of_the_mean_size": 29.3, "mean_absolute_difference_in_changes_between_members_as_percent_of_their_mean_size": 20.0}, "r²SCAN-D4 against ωB97M-V": {"on_each_member's_sign": {"agree": 3, "disagree": 0}, "on_each_pair's_order": {"agree": 3, "disagree": 0}, "mean_difference": 0.237, "mean_absolute_difference_as_percent_of_the_mean_size": 42.5, "mean_absolute_difference_in_changes_between_members_as_percent_of_their_mean_size": 14.3}, "B2GP-PLYP-D3(BJ) against ωB97M-V": {"on_each_member's_sign": {"agree": 3, "disagree": 0}, "on_each_pair's_order": {"agree": 3, "disagree": 0}, "mean_difference": 0.01, "mean_absolute_difference_as_percent_of_the_mean_size": 6.6, "mean_absolute_difference_in_changes_between_members_as_percent_of_their_mean_size": 8.6}, "CCSD(T) against ωB97M-V": {"on_each_member's_sign": {"agree": 2, "disagree": 0}, "on_each_pair's_order": {"agree": 1, "disagree": 0}, "mean_difference": 0.075, "mean_absolute_difference_as_percent_of_the_mean_size": 14.3, "mean_absolute_difference_in_changes_between_members_as_percent_of_their_mean_size": 2.9}}}, {"quantity": "the peak of the total cross section for ionisation by electrons, in Å²", "methods_and_checks": ["The binary-encounter-Bethe (BEB) model, on PySCF's Hartree–Fock orbitals with its threshold moved to DFT's ionisation energy, or on G₀W₀'s levels from ωB97X-D3(BJ). Both have core potentials beyond Ne. On 1 measured peak cross section of a transition metal's compound, BEB on Hartree–Fock's levels is off by 0.30 Å² (2.0%), but that is too few to judge."], "members": [{"member": "Hf(vinyl)4", "BEB on Hartree–Fock's levels": 24.5, "BEB on G₀W₀'s levels": 26.9}, {"member": "Hf(vinyl)(OMe)3", "BEB on Hartree–Fock's levels": 21.7, "BEB on G₀W₀'s levels": 24.9}, {"member": "Hf(OMe)4", "BEB on Hartree–Fock's levels": 21.5, "BEB on G₀W₀'s levels": 24.3}], "agreement": {"BEB on G₀W₀'s levels against BEB on Hartree–Fock's levels": {"on_each_member's_sign": {"agree": 3, "disagree": 0}, "on_each_pair's_order": {"agree": 3, "disagree": 0}, "mean_difference": 2.8, "mean_absolute_difference_as_percent_of_the_mean_size": 12.4, "mean_absolute_difference_in_changes_between_members_as_percent_of_their_mean_size": 26.7}}}, {"quantity": "the mean static electronic polarisability, in Å³", "methods_and_checks": ["ωB97M-V without its VV10 term, in PySCF, with all electrons in x2c-TZVPPall and diffuse functions. The polarisability is the electronic part alone, from the dipole in small static fields. The check that follows covers only the members that are marked as within it. On 16 measured polarisabilities (of hydrides, halides, three metallocenes and OsO4), ωB97M-V is off by a mean of 0.31 Å³ (3.6%), which passes the limit of 6% that was set beforehand, as do its trends."], "members": [{"member": "Hf(vinyl)4", "ωB97M-V": 20.7}, {"member": "Hf(vinyl)(OMe)3", "ωB97M-V": 18.0}, {"member": "Hf(OMe)4", "ωB97M-V": 16.7}]}]}